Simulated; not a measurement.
{"film": "amorphous CaMgSi₂O₆", "guest": "Al", "method": "Plane-wave PAW DFT in our DFT code, at Γ, in fixed periodic cells with one added atom of the guest. Many starts were proposed by a learned potential, and r²SCAN found every structure here, with a cutoff of 330 eV, coarse grids and a held total spin. Energies are single points at those structures, with a free spin and the program's search for lower electronic states, in r²SCAN, r²SCAN+rVV10 and PBEsol at 570 eV, and in HSE06 and DD-PBE0 at 510 eV. (The cutoffs are smooth, and the program's warnings quote their upper ends, 10% higher.) Another method may prefer another site, spin or path than r²SCAN's. DD-PBE0 is PBE0 with 1/ε∞ of exact exchange, here 0.38. A full shell with a wide gap was tested for a magnetic state only in r²SCAN. There is no spin–orbit coupling, and no thermal or zero-point term. A cell's highest filled and lowest empty Kohn–Sham levels are given where they lie at the guest, shifted for its images, which can put them outside the gap.", "cells": "The film is modelled by 6 periodic cells, with no surface, which were chosen from 8 for a low energy, a wide gap and few dangling bonds. First the learned potential PET-MAD-S 1.6 quenched them from the melt at a median rate of about 70 K/ps, with springs to keep hot anions from pairing. r²SCAN, in an earlier build of our DFT code, then aged each by keeping whichever of over 100 local disturbances lowered it, and r²SCAN+rVV10 relaxed it to zero stress. This record uses 2 of them.", "check_against_measurements": "We found no measured energy of solution or charge level to check these against. Ten ions' bonds in silica, two silicate glasses and As₂Se₃ were a mean of 3.7% from those in X-ray absorption, and mostly too long, which missed our mark of 3%. The measured ions have compensating charges nearby, which these lack, and six are in a glass of another composition.", "known_errors": "Cells scatter by a median 0.14 eV, and in 10 trials another seed's first search moved the stablest energy by a mean of 0.15 eV (each about 6% of a typical one), and at worst by 0.65 eV. In cells four times as large, 9 energies at charge +1 moved by a mean of 0.02 eV (about 1%), 16 at +2 by 0.10 eV (2%), and 10 at higher charges by 0.25 eV (5%), and at worst by 0.53 eV. About a tenth of charged sites have a potential that is centred away from the guest, and can be further off. VASP's r²SCAN, at the same structures, differed from 21 energies of solution by a mean of 0.04 eV (1.5%). A search twice as hard found a site over 0.1 eV lower for 16 of 81 charges, and ended that much higher for 3. Real films have rarer and deeper sites, and other defects, than a few small cells do, and their density may differ.", "film_alone": {"atoms_in_a_cell": {"Ca": 11, "Mg": 11, "O": 66, "Si": 22}, "density_g_per_cm3": 2.88, "r²SCAN_permittivity_at_Γ_as_a_median_of_three_cells": {"static": 7.91, "optical": 2.63}, "gap_at_Γ_eV": {"r²SCAN": 4.8, "r²SCAN+rVV10": 4.7, "PBEsol": 4.13, "HSE06": 5.9, "DD-PBE0": 7.95}}, "definitions": "An energy of solution is that of moving one atom from its own crystal (fcc Al, relaxed in each semilocal method on a dense mesh), or from the vacuum, to the lowest site found in a cell. Any electrons go to or from the middle of that method's gap. A real contact sets another Fermi level, and each eV higher adds the charge × 1 eV, so a negative energy needn't mean that the metal dissolves. A charge is the whole cell's, and needn't be the guest's oxidation state. Its images are corrected by Kumagai and Oba's scheme. Charges from 0 to +3 were tried. A learned potential relaxed over 100 starts in a cell, in its voids and its bonds, and at each charge r²SCAN relaxed the lowest few and some others. In cell 1 r²SCAN also started from low sites found there for Ti, Mn and Ru. In cell 2 r²SCAN also started from low sites found there for Co, Mo and Mn. The guest replaces no atom, so a slow reaction with the film could end lower. A charge has values only if r²SCAN leaves no loose electron, hole or spin in the film in at least half of the cells, though the film's own bonds may take up or give a pair of electrons. A level under 0 or over the gap lies in a band. Two of the film's atoms count as bonded up to 0.33 Å over their covalent radii's sum, unless both are Si, Ge, B or P and they share two or more N, O or C neighbours. A bond is listed as broken or made only if their distance also changes by over 0.5 Å, and a metal's contacts with metals, Si or Ge aren't listed.", "stablest_charge_at_mid-gap": {"r²SCAN": "+3", "r²SCAN+rVV10": "+3", "PBEsol": "+3", "HSE06": "+3", "DD-PBE0": "+3"}, "its_mean_energy_of_solution_eV": {"from_its_crystal": {"r²SCAN": -3.16, "r²SCAN+rVV10": -3.35, "PBEsol": -2.94}, "from_the_free_atom": {"r²SCAN": -6.74, "r²SCAN+rVV10": -7.09, "PBEsol": -6.75, "HSE06": -7.36, "DD-PBE0": -8.23}}, "references'_moments_μB": {"the_free_atom": 1.0}, "mean_charge_levels_over_the_valence_edge_eV": {"r²SCAN": {"+3/+1": 3.45, "+1/0": 4.07}, "r²SCAN+rVV10": {"+3/+1": 3.42, "+1/0": 4.04}, "PBEsol": {"+3/+1": 3.06, "+1/0": 3.78}, "HSE06": {"+3/+1": 4.34, "+1/0": 5.01}, "DD-PBE0": {"+3/+1": 5.63, "+1/0": 6.32}}, "methods_agree_on": {"the_stablest_charge": true, "the_sign_from_its_crystal": true, "the_sign_from_the_free_atom": true}, "by_charge": {"0": {"mean_from_its_crystal_eV": {"r²SCAN": 0.6, "r²SCAN+rVV10": 0.47, "PBEsol": 0.77}, "mean_from_the_free_atom_eV": {"r²SCAN": -2.99, "r²SCAN+rVV10": -3.27, "PBEsol": -3.04, "HSE06": -2.53, "DD-PBE0": -2.56}, "r²SCAN_lowest_sites": {"cell 1": {"from_its_crystal_eV": 0.71, "film's_bonds_changed": {"broken": {"Ca–O": 2, "Mg–O": 4, "Si–O": 4}, "made": {"Ca–O": 3, "Mg–O": 3, "Si–O": 1, "Si–Si": 1}}, "neighbours_Å": "O 1.72, O 1.76, O 1.78, O 1.78", "cell's_moment_μB": 1.0, "guest's_Hirshfeld_moment_μB": 0.04, "highest_filled_level": {"over_the_film's_valence_edge_eV": 3.04, "share_on_the_guest": 0.01}, "atoms_within_3.6_Å_of_the_guest_xyz": "O 0.57 -1.60 -0.30; O -0.51 0.69 -1.54; O -1.50 -0.01 0.95; O 1.14 0.96 0.97; Si 0.70 0.62 2.57; Si -2.85 0.35 0.20; Si -1.50 1.90 -1.81; Si 1.90 -2.47 0.09; O -2.61 1.84 -0.54; O -3.24 -0.72 -0.93"}, "cell 2": {"film's_bonds_changed": {"broken": {"Ca–O": 4, "Mg–O": 4, "Si–O": 5}, "made": {"Ca–O": 5, "Mg–O": 6, "Si–O": 2}}, "neighbours_Å": "O 1.70, O 1.74, O 1.74, O 1.85", "guest's_Bader_charge_e": 2.58, "cell's_moment_μB": 1.0, "guest's_Hirshfeld_moment_μB": 0.02, "atoms_within_3.6_Å_of_the_guest_xyz": "O 0.80 1.32 -0.72; O -1.44 -0.12 0.98; O -0.57 -1.26 -1.06; O 1.41 -0.84 0.84; Mg 0.91 -2.45 -0.36; Mg -2.54 -1.30 -0.31; Si 2.34 1.72 -0.68; O 0.62 2.05 2.25; Si -1.84 -0.20 2.52; Si 3.07 -0.71 0.74; Mg -0.08 -1.24 -3.00; O 3.37 0.49 -0.36; O 1.58 -2.22 -2.14; O -2.13 2.69 0.52"}}}, "+1": {"mean_from_its_crystal_eV": {"r²SCAN": -1.06, "r²SCAN+rVV10": -1.21, "PBEsol": -0.95}, "mean_from_the_free_atom_eV": {"r²SCAN": -4.65, "r²SCAN+rVV10": -4.95, "PBEsol": -4.76, "HSE06": -4.58, "DD-PBE0": -4.91}, "r²SCAN_lowest_sites": {"cell 1": {"from_its_crystal_eV": -1.11, "charge_correction_in_that_eV": 0.08, "film's_bonds_changed": {"broken": {"Ca–O": 3, "Mg–O": 4, "Si–O": 4}, "made": {"Ca–O": 3, "Mg–O": 3, "Si–O": 2, "Si–Si": 1}}, "neighbours_Å": "O 1.73, O 1.76, O 1.78, O 1.79", "guest's_Bader_charge_e": 2.59, "cell's_moment_μB": 0, "atoms_within_3.6_Å_of_the_guest_xyz": "O 0.49 -1.64 -0.27; O -0.50 0.64 -1.56; O 1.21 1.01 0.83; O -1.51 0.04 0.97; Si -2.86 0.19 0.12; Si -1.56 1.77 -1.90; Si 1.24 1.29 2.45; Si 1.78 -2.60 -0.02; O -2.73 1.66 -0.69; O -3.13 -0.97 -0.95; O -0.11 1.94 3.00"}, "cell 2": {"charge_correction_in_that_eV": 0.15, "film's_bonds_changed": {"broken": {"Ca–O": 4, "Mg–O": 4, "Si–O": 2}, "made": {"Ca–O": 4, "Mg–O": 3}}, "neighbours_Å": "O 1.81, O 1.86, O 1.89, O 1.99, Si 2.50", "guest's_Bader_charge_e": 2.51, "cell's_moment_μB": 0, "highest_filled_level": {"over_the_film's_valence_edge_eV": 0.93, "share_on_the_guest": 0.16}, "atoms_within_3.6_Å_of_the_guest_xyz": "O -0.96 0.81 -1.30; O -0.67 -1.73 -0.08; O -1.01 1.05 1.20; O 1.56 -0.34 -1.19; Si 1.55 -0.55 1.89; Si -0.31 2.44 1.71; Mg 2.29 -2.09 -0.55; Si 2.24 0.93 -2.02; Si -1.55 2.32 -1.48; Mg -0.95 -2.42 1.84; Si -1.25 -2.64 -1.34; O 2.28 -1.93 1.38; O 2.55 2.07 -0.83; O 0.95 3.09 1.04; Ca -0.51 -0.09 -3.38; O 1.05 1.51 -2.94; Mg -2.89 0.36 1.90; O 0.74 -1.01 3.32"}}}, "+3": {"mean_from_its_crystal_eV": {"r²SCAN": -3.16, "r²SCAN+rVV10": -3.35, "PBEsol": -2.94}, "mean_from_the_free_atom_eV": {"r²SCAN": -6.74, "r²SCAN+rVV10": -7.09, "PBEsol": -6.75, "HSE06": -7.36, "DD-PBE0": -8.23}, "r²SCAN_lowest_sites": {"cell 1": {"from_its_crystal_eV": -3.04, "charge_correction_in_that_eV": 1.3, "film's_bonds_changed": {"broken": {"Ca–O": 5, "Mg–O": 10, "Si–O": 1}, "made": {"Ca–O": 2, "Mg–O": 7, "Si–O": 1}}, "neighbours_Å": "O 1.72, O 1.77, O 1.88, O 1.98, O 2.10", "guest's_Bader_charge_e": 2.59, "cell's_moment_μB": 0, "highest_filled_level": {"over_the_film's_valence_edge_eV": -0.57, "share_on_the_guest": 0.02}, "atoms_within_3.6_Å_of_the_guest_xyz": "O -0.56 -1.60 -0.29; O -0.66 1.20 -1.13; O -1.24 0.37 1.37; O 1.71 -0.45 -0.88; O 1.36 1.52 0.51; Si 2.54 0.89 -0.44; Si -2.18 1.26 -1.61; Mg -2.45 -1.78 -0.44; Si -1.41 1.67 2.36; O -3.09 -0.09 -1.48; Ca 0.60 3.23 -1.16; Mg 2.08 -1.36 -2.60"}}}}, "charges_with_no_value": {"+2": "In r²SCAN an electron lies in the film, away from the guest, in most or all of the cells."}, "doubts": ["Some of these results are doubtful; see the notes after them."], "notes_on_the_results": {"doubts": ["At charge 0 in cell 2, in r²SCAN, r²SCAN+rVV10, PBEsol and HSE06, an electron lies in the film, away from the guest.", "At charge 0 in cell 2, in DD-PBE0, much of the spin lies in the film, away from the guest."]}, "run_times": ["the guest's starting places, by geometry alone, 2 runs: 9 s each on 4 vCPUs (AMD EPYC).", "relaxations with a learned potential, and not DFT, 16 runs (111 atoms): 7 to 46 s each on one shared H100.", "relaxations at each charge, in r²SCAN at the searches' cutoff, in our DFT code, 2 runs (111 atoms): 812 to 2,245 s each on 8 vCPUs (Intel Xeon).", "relaxations at each charge, in r²SCAN at the searches' cutoff, in our DFT code, 12 runs (111 atoms): 130 to 583 s each on 4 vCPUs (AMD EPYC 9755, Intel Xeon).", "relaxations of the film with the guest taken out, in r²SCAN at the searches' cutoff, in our DFT code, 5 runs (110 atoms): 252 to 1,140 s each on 4 vCPUs (AMD EPYC 9755).", "single points in r²SCAN, with the search for lower states, in our DFT code, 5 runs (110 atoms): 101 to 192 s each on 8 vCPUs (AMD EPYC 9755).", "single points in r²SCAN, then r²SCAN+rVV10, then PBEsol, with the search for lower states, in our DFT code, 10 runs (110 to 111 atoms): 50 to 294 s each on 8 vCPUs (AMD EPYC, AMD EPYC 9755, Intel Xeon).", "single points in HSE06, then DD-PBE0, with the search for lower states, in our DFT code, 4 runs (110 to 111 atoms): 20 to 23 s each on one H200.", "single points in HSE06, then DD-PBE0, with the search for lower states, in our DFT code, 2 runs (111 atoms): 206 to 649 s each on 16 vCPUs (Intel Xeon).", "single points in HSE06, then DD-PBE0, with the search for lower states, in our DFT code, 4 runs (111 atoms): 16 to 32 s each on one H100.", "the free atom in r²SCAN, in our DFT code (1 atoms): 227 s on 8 vCPUs (AMD EPYC).", "the free atom in r²SCAN+rVV10, in our DFT code (1 atoms): 298 s on 8 vCPUs (AMD EPYC).", "the free atom in PBEsol, in our DFT code (1 atoms): 52 s on 8 vCPUs (AMD EPYC).", "the free atom in HSE06, in our DFT code (1 atoms): 107 s on 8 vCPUs (AMD EPYC).", "the free atom in DD-PBE0, in our DFT code (1 atoms): 123 s on 8 vCPUs (AMD EPYC).", "the guest's own crystal, relaxed in r²SCAN, in our DFT code (1 atoms): 9 s on 8 vCPUs (AMD EPYC).", "the guest's own crystal, relaxed in r²SCAN+rVV10, in our DFT code (1 atoms): 8 s on 8 vCPUs (AMD EPYC).", "the guest's own crystal, relaxed in PBEsol, in our DFT code (1 atoms): 6 s on 8 vCPUs (AMD EPYC)."]}